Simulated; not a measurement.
{"formula": "Sm2Ti2O5S2", "space_group": "I4/mmm", "property": "the gap and the moments in a hybrid functional", "method": {"name": "a hybrid functional, starting from the crystal as relaxed in r²SCAN", "program": "dft", "settings": {"hybrid": "r2SCAN0"}, "run_in": "r²SCAN0", "as_run": ["The DFT code calculated the crystal as relaxed in r²SCAN, with no atom moved, in r²SCAN0, which has 25% exact exchange at every range, with the rest of exchange and correlation from r²SCAN."], "in_general": "Bands and any moments are made self-consistent in the hybrid from the ground state's magnetic order, with atoms held and without spin–orbit coupling. The less a crystal screens, the more exact exchange it needs. In our tests against 125 nonmagnetic solids' measured gaps, HSE06 was mostly nearer where PBE0 gave under 5 eV, which averaged 0.5 too wide. PBE0 was nearer above. Beyond 6.5 eV both fell short. The DFT code gives the levels and the moments, and our own scripts find the band edges among them.", "caveats": ["The 4f electrons of Sm are held in the core, so these bands lack their levels, some of which may really lie inside a gap.", "Our PAW files hold the 4f electrons of Sm in the core, as those of a trivalent ion, so its 4f moments and levels are left out unless a method treats that shell by name."]}, "notes": ["The DFT code calculated the crystal as relaxed in r²SCAN, with no atom moved, in r²SCAN0, which has 25% exact exchange at every range, with the rest of exchange and correlation from r²SCAN.", "The 4f electrons of Sm are held in the core, so these bands lack their levels, some of which may really lie inside a gap."], "structure": {"cell": {"a": 3.816, "c": 23.136}, "sites": [["Sm", "4e", 0, 0, 0.3344], ["Ti", "4e", 0, 0, 0.0776], ["O", "2a", 0, 0, 0], ["O", "8g", 0, 0.5, 0.0972], ["S", "4e", 0, 0, 0.2038]], "relaxed_in": "r²SCAN", "starting_structure": "a measured one from the Crystallography Open Database"}, "values": {"band_gap_by_r²SCAN0_in_eV": 2.92}, "notes_on_the_results": {"notes": ["Band gap (r²SCAN0): 2.92 eV, direct, at Γ. r²SCAN's own gap is 1.15 eV, and direct."]}, "run_times": {"this_calculation": ["r²SCAN0 single point with band energies (11 atoms, 147 k-points, bands at 1 k-point): 75 s on 16 vCPUs (AMD EPYC)."]}}